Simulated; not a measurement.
{"formula": "MgNiAl4O8", "space_group": "R3m", "property": "Bader charges", "method": {"name": "r²SCAN+U (U = 2.4 eV on Ni), with Bader's analysis of the density", "program": "our DFT code", "known_error": "In our tests on over 100 crystals, our DFT code's and VASP's mean charges of an element differed by 0.01 e in the median, and by about 0.3 e at most, in perchlorates, where our DFT code's match a calculation with all the electrons."}, "notes": ["Sites are numbered by element in the order of the structure's list, and are given only where an element's atoms differ by 0.05 e or more.", "A Bader charge is not an oxidation state: in a salt it's usually smaller, and in an alloy it also counts how the atoms share the space.", "Our own script averages the atoms' charges, and gives any maximum of the density on a bond between two like atoms of a non-metal or metalloid to those atoms.", "The remaining notes are on the crystal's structure and ground state.", "In our tests on oxides of divalent Mn or Ni, the gap in r²SCAN with a U was mostly too narrow, by up to 1.8 eV.", "r²SCAN+U can choose the wrong magnetic order, or give one to a crystal that really has none."], "values": {"mean_charges_e": {"Mg": 1.74, "Ni": 1.29, "Al": 2.58, "O": -1.67}, "charges_of_unlike_sites_e": {"O1": -1.73, "O2": -1.73, "O3": -1.66, "O4": -1.63}, "mean_basin_volumes_Å3": {"Mg": 4.8, "Ni": 8.2, "Al": 3.4, "O": 13.1}}, "structure": {"cell": {"a": 5.691, "c": 14.063}, "sites": [["Mg", "3a", 0, 0, 0], ["Ni", "3a", 0, 0, 0.3759], ["Al", "3a", 0, 0, 0.7565], ["Al", "9b", 0.1624, 0.8376, 0.2114], ["O", "3a", 0, 0, 0.1376], ["O", "3a", 0, 0, 0.6229], ["O", "9b", 0.1612, 0.8388, 0.4693], ["O", "9b", 0.1797, 0.8203, 0.9494]], "relaxed_in": "r²SCAN+U (U = 2.4 eV on Ni)", "starting_structure": "a calculated one from the Alexandria database"}, "ground_state": {"method": "r²SCAN+U", "program": "our DFT code", "energy_above_hull_meV_per_atom": 36, "magnetic_order": "antiferromagnetic"}, "run_times": {"this_property": ["Our DFT code, r²SCAN+U single point with Bader charges (28 atoms, 200 k-points, spin-polarised): 37 s on 16 vCPUs (AMD EPYC)."]}}